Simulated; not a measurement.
{"formula": "C13H15Cl4N3O2Sn", "space_group": "P-1", "property": "electric field gradients and quadrupole couplings", "method": {"name": "r²SCAN+rVV10", "program": "dft", "known_error": "In our tests on 74 crystals, 83 quadrupole couplings of various elements lay typically 10% from the measured ones, and within 25% four times in five, though small ones can be far off."}, "notes": ["The gradients are for atoms at rest. Vzz is the tensor's principal value of largest size. A coupling is the size of eQVzz/h, for the isotope's tabulated quadrupole moment Q (Stone, IAEA, INDC(NDS)-0833, 2021). A site's number counts its element's sites in the structure's order.", "Spin–orbit coupling is left out, which can move the gradients at and beside Sn. In our tests it moved some heavy elements' by next to nothing, and Bi's in Bi₂Se₃ by over half.", "Our tests had no ²H, and no ¹⁴N in a molecule. Where water or a CH₃, NH₃ or NH₄ group turns, a measured coupling is an average, and can be far smaller.", "The remaining notes are on the crystal's structure and ground state.", "In a crystal of molecules, the gap in r²SCAN+rVV10 was typically 35 to 45% narrower than by G₀W₀ in our tests."], "caution": "Some of these results are doubtful; see the notes after them.", "structure": {"cell": {"a": 7.604, "b": 9.918, "c": 13.343, "alpha": 68.93, "beta": 83.81, "gamma": 67.56}, "sites": [["N", "2i", 0.1252, 0.0799, 0.1207], ["N", "2i", 0.1726, 0.67, 0.5684], ["N", "2i", 0.3727, 0.8598, 0.9041], ["H", "2i", 0.0691, 0.1331, 0.1766], ["H", "2i", 0.0794, 0.8813, 0.2174], ["H", "2i", 0.1733, 0.275, 0.0169], ["H", "2i", 0.2245, 0.5059, 0.4969], ["H", "2i", 0.2257, 0.7384, 0.0928], ["H", "2i", 0.2356, 0.7008, 0.9304], ["H", "2i", 0.3057, 0.9768, 0.4907], ["H", "2i", 0.3159, 0.1566, 0.881], ["H", "2i", 0.3354, 0.0083, 0.7417], ["H", "2i", 0.409, 0.6253, 0.3496], ["H", "2i", 0.4456, 0.6681, 0.8563], ["H", "2i", 0.4604, 0.8591, 0.3498], ["H", "2i", 0.4611, 0.622, 0.997], ["H", "2i", 0.4856, -0.0082, 0.1823], ["H", "2i", 0.4446, 0.1524, 0.2226], ["Sn", "2i", 0.027, 0.5675, 0.7129], ["C", "2i", 0.0984, 0.8615, 0.6545], ["C", "2i", 0.1382, 0.9325, 0.1423], ["C", "2i", 0.1905, 0.1569, 0.0285], ["C", "2i", 0.1916, 0.8001, 0.5669], ["C", "2i", 0.2193, 0.856, 0.0722], ["C", "2i", 0.2463, 0.6099, 0.4918], ["C", "2i", 0.2717, 0.0879, 0.9545], ["C", "2i", 0.2912, 0.9321, 0.9742], ["C", "2i", 0.2928, 0.8728, 0.4887], ["C", "2i", 0.3489, 0.6773, 0.4104], ["C", "2i", 0.3749, 0.8084, 0.4101], ["C", "2i", 0.3785, 0.7041, 0.9233], ["C", "2i", 0.4477, 0.9363, 0.8043], ["O", "2i", 0.0108, 0.7794, 0.7243], ["O", "2i", 0.1036, 0.9811, 0.6582], ["Cl", "2i", 0.086, 0.3363, 0.6739], ["Cl", "2i", 0.1367, 0.4804, 0.1217], ["Cl", "2i", 0.2703, 0.2942, 0.3914], ["Cl", "2i", 0.3378, 0.4469, 0.8067]], "relaxed_in": "r²SCAN+rVV10", "starting_structure": "a measured one from the Crystallography Open Database"}, "values": {"sites": {"N1": {"Vzz_1e21_V_per_m2": -3.14, "asymmetry": 0.85, "isotope": "14N", "quadrupole_coupling_size_MHz": 1.55, "highest_NQR_line_MHz": 1.49}, "N2": {"Vzz_1e21_V_per_m2": -4.66, "asymmetry": 0.05, "isotope": "14N", "quadrupole_coupling_size_MHz": 2.3, "highest_NQR_line_MHz": 1.76}, "N3": {"Vzz_1e21_V_per_m2": -8.58, "asymmetry": 0.02, "isotope": "14N", "quadrupole_coupling_size_MHz": 4.24, "highest_NQR_line_MHz": 3.2}, "H1": {"Vzz_1e21_V_per_m2": 2.7, "asymmetry": 0.17, "isotope": "2H", "quadrupole_coupling_size_MHz": 0.187, "highest_NQR_line_MHz": 0.148}, "H2": {"Vzz_1e21_V_per_m2": 2.73, "asymmetry": 0.06, "isotope": "2H", "quadrupole_coupling_size_MHz": 0.189, "highest_NQR_line_MHz": 0.144}, "H3": {"Vzz_1e21_V_per_m2": 2.75, "asymmetry": 0.08, "isotope": "2H", "quadrupole_coupling_size_MHz": 0.19, "highest_NQR_line_MHz": 0.146}, "H4": {"Vzz_1e21_V_per_m2": 2.7, "asymmetry": 0.07, "isotope": "2H", "quadrupole_coupling_size_MHz": 0.187, "highest_NQR_line_MHz": 0.143}, "H5": {"Vzz_1e21_V_per_m2": 2.83, "asymmetry": 0.09, "isotope": "2H", "quadrupole_coupling_size_MHz": 0.196, "highest_NQR_line_MHz": 0.151}, "H6": {"Vzz_1e21_V_per_m2": 2.73, "asymmetry": 0.07, "isotope": "2H", "quadrupole_coupling_size_MHz": 0.189, "highest_NQR_line_MHz": 0.145}, "H7": {"Vzz_1e21_V_per_m2": 2.78, "asymmetry": 0.04, "isotope": "2H", "quadrupole_coupling_size_MHz": 0.192, "highest_NQR_line_MHz": 0.146}, "H8": {"Vzz_1e21_V_per_m2": 2.87, "asymmetry": 0.09, "isotope": "2H", "quadrupole_coupling_size_MHz": 0.198, "highest_NQR_line_MHz": 0.153}, "H9": {"Vzz_1e21_V_per_m2": 2.63, "asymmetry": 0.08, "isotope": "2H", "quadrupole_coupling_size_MHz": 0.181, "highest_NQR_line_MHz": 0.14}, "H10": {"Vzz_1e21_V_per_m2": 2.76, "asymmetry": 0.04, "isotope": "2H", "quadrupole_coupling_size_MHz": 0.191, "highest_NQR_line_MHz": 0.145}, "H11": {"Vzz_1e21_V_per_m2": 2.77, "asymmetry": 0.09, "isotope": "2H", "quadrupole_coupling_size_MHz": 0.191, "highest_NQR_line_MHz": 0.148}, "H12": {"Vzz_1e21_V_per_m2": 2.89, "asymmetry": 0.04, "isotope": "2H", "quadrupole_coupling_size_MHz": 0.2, "highest_NQR_line_MHz": 0.152}, "H13": {"Vzz_1e21_V_per_m2": 2.7, "asymmetry": 0.07, "isotope": "2H", "quadrupole_coupling_size_MHz": 0.186, "highest_NQR_line_MHz": 0.143}, "H14": {"Vzz_1e21_V_per_m2": 2.77, "asymmetry": 0.08, "isotope": "2H", "quadrupole_coupling_size_MHz": 0.192, "highest_NQR_line_MHz": 0.148}, "H15": {"Vzz_1e21_V_per_m2": 2.7, "asymmetry": 0.09, "isotope": "2H", "quadrupole_coupling_size_MHz": 0.186, "highest_NQR_line_MHz": 0.144}, "Sn": {"Vzz_1e21_V_per_m2": 1.4, "asymmetry": 0.13}, "C1": {"Vzz_1e21_V_per_m2": 3.28, "asymmetry": 0.69}, "C2": {"Vzz_1e21_V_per_m2": -3.4, "asymmetry": 0.71}, "C3": {"Vzz_1e21_V_per_m2": -3.38, "asymmetry": 0.69}, "C4": {"Vzz_1e21_V_per_m2": -2.33, "asymmetry": 0.82}, "C5": {"Vzz_1e21_V_per_m2": 1.93, "asymmetry": 0.54}, "C6": {"Vzz_1e21_V_per_m2": 3.37, "asymmetry": 0.97}, "C7": {"Vzz_1e21_V_per_m2": 1.98, "asymmetry": 0.55}, "C8": {"Vzz_1e21_V_per_m2": 2.94, "asymmetry": 0.83}, "C9": {"Vzz_1e21_V_per_m2": 3.51, "asymmetry": 0.18}, "C10": {"Vzz_1e21_V_per_m2": 3.39, "asymmetry": 0.12}, "C11": {"Vzz_1e21_V_per_m2": 4.02, "asymmetry": 0.03}, "C12": {"Vzz_1e21_V_per_m2": 3.39, "asymmetry": 0.18}, "C13": {"Vzz_1e21_V_per_m2": 3.41, "asymmetry": 0.12}, "O1": {"Vzz_1e21_V_per_m2": 10.5, "asymmetry": 0.14, "isotope": "17O", "quadrupole_coupling_size_MHz": 6.52, "highest_NQR_line_MHz": 1.95}, "O2": {"Vzz_1e21_V_per_m2": -14.7, "asymmetry": 0.07, "isotope": "17O", "quadrupole_coupling_size_MHz": 9.07, "highest_NQR_line_MHz": 2.72}, "Cl1": {"Vzz_1e21_V_per_m2": 18.6, "asymmetry": 0.13, "Vzz_axis": "towards a neighbouring Sn", "isotope": "35Cl", "quadrupole_coupling_size_MHz": 36.7, "highest_NQR_line_MHz": 18.4}, "Cl2": {"Vzz_1e21_V_per_m2": 18.4, "asymmetry": 0.14, "Vzz_axis": "towards a neighbouring Sn", "isotope": "35Cl", "quadrupole_coupling_size_MHz": 36.4, "highest_NQR_line_MHz": 18.3}, "Cl3": {"Vzz_1e21_V_per_m2": 17.5, "asymmetry": 0.05, "Vzz_axis": "towards a neighbouring Sn", "isotope": "35Cl", "quadrupole_coupling_size_MHz": 34.7, "highest_NQR_line_MHz": 17.3}, "Cl4": {"Vzz_1e21_V_per_m2": 16.8, "asymmetry": 0.06, "Vzz_axis": "towards a neighbouring Sn", "isotope": "35Cl", "quadrupole_coupling_size_MHz": 33.3, "highest_NQR_line_MHz": 16.7}}}, "ground_state": {"method": "r²SCAN+rVV10", "program": "dft", "energy_above_hull_meV_per_atom": 200, "magnetic_order": "none"}, "notes_on_the_results": {"notes": ["By Löwdin's projections, Cl1's p orbital along the axis of Vzz holds 1.60 electrons, and the two across it 1.94 each on average; Cl2's p orbital along the axis of Vzz holds 1.61 electrons, and the two across it 1.94 each on average; Cl3's p orbital along the axis of Vzz holds 1.63 electrons, and the two across it 1.94 each on average. These counts move charge from anions to cations, so they compare only between sites with like neighbours, and to about 0.03 electron. In our tests such counts followed large changes of a gradient, but not always those of about 10%.", "Where the asymmetry is near 1, Vzz's sign and axis say little."]}, "run_times": {"this_property": ["r²SCAN+rVV10 single point with electric field gradients (76 atoms, 60 k-points): 35 s on 16 vCPUs (AMD EPYC).", "r²SCAN+rVV10 single point (76 atoms, 60 k-points): 1.8 min on 16 vCPUs (Intel Xeon).", "Together these used 37 vCPU-minutes."]}}